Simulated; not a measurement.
{"formula": "Ti3O3N2", "space_group": "Cm", "property": "electronic permittivity and Born charges", "method": {"name": "HSE06 perturbation theory, with the ions held, on the structure from r²SCAN", "program": "dft", "known_error": "In our tests of HSE06 on 19 crystals without moments, the electronic permittivity was typically 2% from the measured one, and at worst 35% too low."}, "notes": ["The indices and the reflectance, at normal incidence, hold well below the gap and above the vibrations, and the polarisability is by Clausius and Mossotti's relation. A single permittivity is a mean over directions, and the single index and the reflectance follow from the mean electronic permittivity. The principal indices are listed lowest first, and the birefringence is their spread.", "Tensors have x along a and y in the plane of a and b, and a Born tensor is that of the atom at its site's listed position, with a row for each direction of the field. An element's sites are numbered in the structure's order.", "The structure's stability wasn't tested in HSE06.", "The remaining notes are on the crystal's structure and ground state.", "The gap in r²SCAN is typically 20 to 30% too narrow, by our tests."], "caution": "The crystal's structure or ground state is in some doubt; see the notes after the results.", "values": {"electronic_permittivity": 6.68, "refractive_index": 2.58, "principal_refractive_indices": [2.493, 2.615, 2.641], "birefringence": 0.148, "reflectance_below_the_gap": 0.195, "electronic_polarisability_Å3_per_formula_unit": 14.3, "electronic_permittivity_tensor": [[6.4, 0, -0.28], [0, 6.98, 0], [-0.28, 0, 6.65]], "born_charges_e": [{"site": "Ti1", "mean": 5.38, "tensor": [[7.04, 0, -0.18], [0, 4.89, 0], [-0.79, 0, 4.21]]}, {"site": "Ti2", "mean": 5.36, "tensor": [[5.4, 0, -0.31], [0, 6.47, 0], [0.5, 0, 4.21]]}, {"site": "Ti3", "mean": 5.72, "tensor": [[3.95, 0, -0.39], [0, 5.3, 0], [-0.02, 0, 7.91]]}, {"site": "Ti4", "mean": 5.93, "tensor": [[5.14, 0, -0.55], [0, 4.87, 0], [-1.56, 0, 7.78]]}, {"site": "Ti5", "mean": 5.4, "tensor": [[5.26, 0, -0.15], [0, 6.53, 0], [0.14, 0, 4.41]]}, {"site": "Ti6", "mean": 5.13, "tensor": [[5.25, 0, 0.81], [0, 5.81, 0], [0.89, 0, 4.33]]}, {"site": "O1", "mean": -2.92, "tensor": [[-1.78, 0, -0.55], [0, -4.22, 0], [-0.03, 0, -2.75]]}, {"site": "O2", "mean": -2.95, "tensor": [[-2.58, 0, -0.47], [0, -4.26, 0], [-0.03, 0, -2.02]]}, {"site": "O3", "mean": -3.05, "tensor": [[-1.38, 0, 0.1], [0, -4.75, 0], [0.09, 0, -3.02]]}, {"site": "O4", "mean": -2.92, "tensor": [[-4.21, 0, -0.51], [0, -0.93, 0], [-1.2, 0, -3.61]]}, {"site": "O5", "mean": -2.73, "tensor": [[-4.12, 0, 0.82], [0, -0.87, 0], [1.19, 0, -3.19]]}, {"site": "O6", "mean": -2.91, "tensor": [[-4.45, 0, -0.11], [0, -0.96, 0], [-1.03, 0, -3.3]]}, {"site": "N1", "mean": -3.85, "tensor": [[-2.88, 0, 0.1], [0, -5.21, 0], [-0.45, 0, -3.46]]}, {"site": "N2", "mean": -3.86, "tensor": [[-2.31, 0, 0.25], [0, -5.83, 0], [0.24, 0, -3.44]]}, {"site": "N3", "mean": -3.92, "tensor": [[-2.56, 0, 0.4], [0, -5.79, 0], [0.25, 0, -3.42]]}, {"site": "N4", "mean": -3.82, "tensor": [[-5.77, 0, 0.76], [0, -1.05, 0], [1.8, 0, -4.64]]}]}, "structure": {"cell": {"a": 9.812, "b": 3.777, "c": 9.899, "beta": 90.57}, "sites": [["Ti", "2a", 0, 0, 0], ["Ti", "2a", 0.0079, 0, 0.3932], ["Ti", "2a", 0.0652, 0, 0.6951], ["Ti", "2a", 0.675, 0, 0.1936], ["Ti", "2a", 0.7204, 0, 0.4966], ["Ti", "2a", 0.73, 0, 0.8882], ["O", "2a", 0.1121, 0, 0.1842], ["O", "2a", 0.5503, 0, 0.0184], ["O", "2a", 0.6155, 0, 0.6898], ["O", "2a", 0.8186, 0, 0.3256], ["O", "2a", 0.909, 0, 0.8215], ["O", "2a", 0.9099, 0, 0.559], ["N", "2a", 0.1694, 0, 0.8663], ["N", "2a", 0.1708, 0, 0.5209], ["N", "2a", 0.5591, 0, 0.3649], ["N", "2a", 0.8192, 0, 0.0599]], "relaxed_in": "r²SCAN", "starting_structure": "a calculated one from the Alexandria database"}, "ground_state": {"method": "r²SCAN", "program": "dft", "energy_above_hull_meV_per_atom": 36, "magnetic_order": "none"}, "notes_on_the_results": {"notes": ["The remaining notes are on the crystal's structure and ground state.", "Another structure of this formula, one from the Materials Project in space group Cm too but with its atoms arranged differently, lies 26 meV per atom below the crystal."]}, "run_times": {"this_property": ["HSE06 single point (16 atoms, 24 k-points): 18 s on 16 vCPUs (AMD EPYC).", "HSE06 DFPT permittivity and Born charges with their ground state (16 atoms, 24 k-points): 6.3 min on 16 vCPUs (AMD EPYC).", "Together these used 1.8 vCPU-hours."]}}